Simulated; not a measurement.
{"formula": "ZrCoIr", "space_group": "Imma", "property": "relaxed structure and formation energy", "method": {"name": "r²SCAN", "program": "dft", "known_error": "On magnetic metals in our tests, it missed measured formation enthalpies by 0.08 eV per atom and volumes by 2% on average. Its competing phases and elements may have used any of our builds. Put on one zero, their energies agreed within 0.13 meV per atom in nine of ten, but about one magnetic run in fifty ended in another state."}, "notes": ["A learned potential took the relaxation's first steps, and DFT finished it. No distortion of lower symmetry was looked for, except any that an order of spins or orbitals brings, so the crystal may be unstable against one.", "The values with spin–orbit coupling rest on a further run, with no atom moved and the spins started along c. All the others leave it out.", "The hull is built from a list of measured and predicted phases of these elements, in the same method. Most of those were relaxed by a learned potential and then loosely by DFT, which in a few left the potential's cell as it was.", "In our tests the cohesive energies of 22 transition metals missed by 0.4 eV per atom on average, and a compound carries its elements' errors in proportion.", "The states at the Fermi level are averaged over about 0.1 eV.", "The formation energy is relative to ω-Zr (lower in r²SCAN than its usual form), ferromagnetic fcc Co (lower in r²SCAN than its usual form) and fcc Ir.", "Our list of phases has no other structure of this formula, so none was compared.", "r²SCAN puts the magnetic metals Cr, Fe and Co too low in energy beside many of their compounds, so one that has been made can seem unstable, most of all where that element is among its competing phases. In our tests, the formation energies of CoSb, Co₂P, Zr₂Co, HfCo₂, FeGe, FeSi and Cr₃Si lay about 0.1 to 0.2 eV per atom above measured ones, but those of Pt's alloys with Cr or Fe (CrPt₃, FePt, FePt₃ and Fe₃Pt) lay about as far below.", "r²SCAN can give a metal moments that are too large, or that the real one lacks, and can choose the wrong order."], "values": {"formation_energy_eV_per_atom": -0.588, "energy_above_hull_meV_per_atom": 60, "cohesive_energy_eV_per_atom": 6.44, "band_gap_eV": 0.0, "states_at_fermi_level_per_eV_per_atom": 0.58, "unenhanced_sommerfeld_coefficient_mJ_per_K2_per_mol_of_atoms": 1.38, "density_g_per_cm3": 12.23, "volume_Å3_per_atom": 15.5, "magnetic_order": "ferromagnetic", "kind_of_order_is_decided_in_this_method": true, "net_moment_μB_per_formula_unit": 1.77, "formation_energy_with_spin_orbit_eV_per_atom": -0.597, "band_gap_with_spin_orbit_eV": 0.0, "states_at_fermi_level_with_spin_orbit_per_eV_per_atom": 0.62, "dimensions_of_bonding": 3, "is_polar": false, "nearest_neighbours_Å": {"Co–Co": 2.45, "Co–Ir": 2.54, "Zr–Co": 2.9}, "neighbours": {"Zr": "6 Co (2 at 2.90 and 4 at 3.08 Å), 6 Ir (4 at 2.92 and 2 at 3.02 Å) and 4 Zr (2 at 3.07 and 2 at 3.16 Å)", "Co": "2 Co at 2.45 Å, 4 Ir at 2.54 Å and 6 Zr (2 at 2.90 and 4 at 3.08 Å) [icosahedron]", "Ir": "4 Co at 2.54 Å, 2 Ir at 2.67 Å and 6 Zr (4 at 2.92 and 2 at 3.02 Å) [icosahedron]"}, "lowest_mixture_of_other_formulas": [{"formula": "ZrIr", "space_group": "Cmcm", "share_of_atoms": 0.667, "formation_energy_eV_per_atom": -0.972, "structure_is_from": "the Materials Project"}, {"formula": "Co", "share_of_atoms": 0.333}], "energy_above_that_mixture_meV_per_atom": 60}, "structure": {"cell": {"a": 4.899, "b": 5.338, "c": 7.11}, "sites": [["Zr", "4e", 0, 0.25, 0.6196], ["Co", "4c", 0.25, 0.25, 0.25], ["Ir", "4a", 0, 0, 0]], "relaxed_in": "r²SCAN", "before_relaxation": {"source": "a calculated one from the Alexandria database", "space_group": "Imma", "cell": {"a": 4.956, "b": 5.25, "c": 7.111}, "sites": [["Zr", "4e", 0, 0.25, 0.6207], ["Co", "4c", 0.25, 0.25, 0.25], ["Ir", "4a", 0, 0, 0]]}}, "run_times": {"relaxation_and_ground_state": ["The learned potential PET-OMat, first guess at the structure, which DFT may not use (6 atoms): 8 s on 4 vCPUs (AMD EPYC).", "r²SCAN single point, 9 runs: from 8 s (6 atoms, 7×7×7 k-mesh, light settings) to 38 s (6 atoms, 10×10×10 k-mesh, spin-polarised) on 4 vCPUs (AMD EPYC), summing to 3.3 min.", "r²SCAN single point, 9 runs (spin-polarised): from 13 s (12 atoms, 192 k-points, light settings) to 1.7 min (24 atoms, 256 k-points) on 16 vCPUs (AMD EPYC), summing to 4.7 min.", "r²SCAN relaxation, 4 runs (spin-polarised): from 13 s (6 atoms, 432 k-points, 6 steps) to 87 s (24 atoms, 120 k-points, 5 steps) on 16 vCPUs (AMD EPYC), summing to 2.7 min.", "r²SCAN single point with band energies (6 atoms, 1,024 k-points, bands at 348 k-points, spin-polarised): 26 s on 16 vCPUs (AMD EPYC).", "r²SCAN single point with density of states (6 atoms, 192 k-points, 1,536-point k-mesh for the density of states, spin-polarised): 13 s on 16 vCPUs (AMD EPYC).", "r²SCAN+SOC single point with density of states (6 atoms, 192 k-points, 1,536-point k-mesh for the density of states): 43 s on 16 vCPUs (AMD EPYC).", "Together these used 2.5 vCPU-hours."]}}